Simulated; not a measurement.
{"formula": "SrRhAl4", "space_group": "Pmma", "property": "electric field gradients and quadrupole couplings", "method": {"name": "r²SCAN", "program": "dft", "known_error": "In our tests on 74 crystals, 83 quadrupole couplings of various elements lay typically 10% from the measured ones, and within 25% four times in five, though small ones can be far off."}, "notes": ["The gradients are for atoms at rest. Vzz is the tensor's principal value of largest size. A coupling is the size of eQVzz/h, for the isotope's tabulated quadrupole moment Q (Stone, IAEA, INDC(NDS)-0833, 2021). A site's number counts its element's sites in the structure's order."], "caution": "Some of these results are doubtful; see the notes after them.", "values": {"sites": {"Sr": {"Vzz_1e21_V_per_m2": -4.09, "asymmetry": 0.89, "isotope": "87Sr", "quadrupole_coupling_size_MHz": 30.2, "highest_NQR_line_MHz": 4.69}, "Rh": {"Vzz_1e21_V_per_m2": 1.86, "asymmetry": 0.43}, "Al1": {"Vzz_1e21_V_per_m2": -5.62, "asymmetry": 0.21, "Vzz_axis": "towards a neighbouring Rh", "isotope": "27Al", "quadrupole_coupling_size_MHz": 19.9, "highest_NQR_line_MHz": 5.92}, "Al2": {"Vzz_1e21_V_per_m2": 0.95, "asymmetry": 0.16, "Vzz_axis": "along a", "isotope": "27Al", "quadrupole_coupling_size_MHz": 3.38, "highest_NQR_line_MHz": 1.01}, "Al3": {"Vzz_1e21_V_per_m2": 1.95, "asymmetry": 0.72, "Vzz_axis": "at 82° to its shortest bond (to Rh)", "isotope": "27Al", "quadrupole_coupling_size_MHz": 6.91, "highest_NQR_line_MHz": 1.91}}}, "structure": {"cell": {"a": 7.926, "b": 4.102, "c": 7.301}, "sites": [["Sr", "2e", 0.25, 0, 0.3946], ["Rh", "2e", 0.25, 0, 0.8238], ["Al", "2a", 0, 0, 0], ["Al", "2f", 0.25, 0.5, 0.0512], ["Al", "4j", 0.0676, 0.5, 0.7237]], "relaxed_in": "r²SCAN", "starting_structure": "a calculated one, made by putting other elements into a structure from the Materials Project or the Crystallography Open Database and relaxing it with the learned potential PET-OMat"}, "ground_state": {"method": "r²SCAN", "program": "dft", "energy_above_hull_meV_per_atom": 3, "magnetic_order": "none"}, "notes_on_the_results": {"notes": ["By Löwdin's projections, Al1's p orbital along the axis of Vzz holds 0.82 electrons, and the two across it 0.63 each on average; Al2's p orbital along the axis of Vzz holds 0.70 electrons, and the two across it 0.75 each on average; Al3's p orbital along the axis of Vzz holds 0.67 electrons, and the two across it 0.74 each on average. These counts move charge from anions to cations, so they compare only between sites with like neighbours, and to about 0.03 electron. In our tests an imbalance of under 0.2 electron followed the gradient poorly.", "At Sr and Rh, a coarser mesh of k-points may change the gradient by up to a quarter, or by 0.04 × 10²¹ V/m² where it is small.", "Where the asymmetry is near 1, Vzz's sign and axis say little."]}, "run_times": {"this_property": ["r²SCAN single point with electric field gradients (12 atoms, 792 k-points): 13 s on 16 vCPUs (AMD EPYC).", "r²SCAN single point with electric field gradients (12 atoms, 360 k-points): 19 s on 4 vCPUs (AMD EPYC).", "r²SCAN single point (12 atoms, 360 k-points): 32 s on 4 vCPUs (AMD EPYC).", "Together these used 6.9 vCPU-minutes."]}}